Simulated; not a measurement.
{"formula": "Bi4GeTe7", "space_group": "P-3m1", "property": "relaxed structure and ground state", "method": {"name": "r²SCANh", "program": "dft", "in_general": "The crystal is relaxed with density functional theory in a plane-wave PAW code, using r²SCANh, a hybrid of r²SCAN with a tenth of exact exchange, with spin. DFT starts from a learned potential's guess (PET-MAD or PET-OMat) where that lies near the starting structure, and from the starting structure too where the guess goes far. A few collinear magnetic orders are tried wherever a moment survives, and the relaxation keeps the starting symmetry unless such an order lowers it. All this is at 0 K, for perfectly ordered crystals, without zero-point energy, spin–orbit coupling, a Hubbard U or long-range dispersion forces. Here r²SCAN relaxes each crystal first and searches its magnetic orders. r²SCANh then relaxes it again on a coarser k-mesh, and its energy is corrected to the usual mesh by the change that r²SCAN shows between the two. That leaves an error of about 2 meV per atom in an insulator, and up to 20 in a metal. Where both functionals give a crystal no moments and a gap of over 0.15 eV, and r²SCAN shows that the coarser mesh displaces its structure, that is corrected in the same way.", "caveats": ["Spin–orbit coupling, which is left out, may narrow or close this gap. In our tests on 266 insulators with bismuth, pooled over methods from PBE and r²SCAN to hybrids and G₀W₀, it took 0.45 eV off the gap in the median, and up to 1.7.", "The real crystal has Ge and Bi partly mixed. This is an ordered model of it."]}, "values": {"volume_Å3_per_atom": 34.7, "density_g_per_cm3": 7.19, "formation_energy_eV_per_atom": -0.219, "band_gap_eV": 1.37, "least_direct_gap_eV": 1.37, "magnetic_order": "none"}, "structure": {"cell": {"a": 4.366, "c": 25.223}, "sites": [["Bi", "2d", "1/3", "2/3", 0.1486], ["Bi", "2d", "1/3", "2/3", 0.4183], ["Ge", "1a", 0, 0, 0], ["Te", "1b", 0, 0, 0.5], ["Te", "2c", 0, 0, 0.2164], ["Te", "2d", "1/3", "2/3", 0.6498], ["Te", "2d", "1/3", "2/3", 0.9345]], "relaxed_in": "r²SCANh", "starting_structure": "a calculated one from the Materials Project", "before_relaxation": {"space_group": "P-3m1", "cell": {"a": 4.383, "c": 24.914}, "sites": [["Bi", "2d", "1/3", "2/3", 0.1505], ["Bi", "2d", "1/3", "2/3", 0.4173], ["Ge", "1a", 0, 0, 0], ["Te", "1b", 0, 0, 0.5], ["Te", "2c", 0, 0, 0.2199], ["Te", "2d", "1/3", "2/3", 0.652], ["Te", "2d", "1/3", "2/3", 0.9335]]}}, "notes_on_the_results": {"notes": ["Relaxed Bi₄GeTe₇: space group P-3m1, 12 atoms in the primitive cell, 34.70 Å³ per atom, 7.19 g/cm³", "Neighbours: Bi1 and Bi2 have 6 Te at 3.05 to 3.28 Å [BiTe₆ octahedron, angles 83 to 92°]. Ge has 6 Te at 3.01 Å [GeTe₆ octahedron]. Te1 has 6 Bi at 3.26 Å. Te2 and Te3 have 3 Bi at 3.05 Å. Te4 has 3 Ge at 3.01 Å and 3 Bi at 3.28 Å.", "The strongest bonds, judged by their lengths, form layers, and the shortest contact between those is Te–Te at 4.21 Å.", "Formation energy: −0.219 eV per atom, from rhombohedral Bi (space group R-3m), Ge (space group Fd-3m) and trigonal Te (space group P3_121).", "Magnetism: no moments.", "r²SCAN had relaxed the crystal to 34.77 Å³ per atom.", "Band gap (r²SCANh): 1.37 eV, direct, at A. The valence bands are as high at a point near k = (0.22, 0, 0), to within 0.01 eV. Spin–orbit coupling, which is left out, may narrow or close this gap. In our tests on 266 insulators with bismuth, pooled over methods from PBE and r²SCAN to hybrids and G₀W₀, it took 0.45 eV off the gap in the median, and up to 1.7. On this structure r²SCAN's gap is 1.04 eV, and its least direct gap is 1.05 eV. Here k is in the reciprocal axes of the conventional cell."]}, "run_times": {"this_calculation": ["r²SCAN single point, 3 runs (12 atoms): from 8 s (25 k-points) to 21 s (200 k-points) on 4 vCPUs (AMD EPYC), summing to 38 s.", "r²SCAN relaxation (12 atoms, 27 k-points, 7 steps): 13 s on 4 vCPUs (AMD EPYC).", "r²SCAN relaxation (12 atoms, 144 k-points, 5 steps): 14 s on 16 vCPUs (Intel Xeon).", "r²SCANh relaxation (12 atoms, 25 k-points, 5 steps): 58 s on 16 vCPUs (AMD EPYC).", "r²SCAN single point with band energies, 3 runs (12 atoms, 27 k-points): from 10 s (bands at 15 k-points) to 17 s (bands at 32 k-points) on 4 vCPUs (AMD EPYC), summing to 40 s.", "r²SCANh single point with band energies (12 atoms, 36 k-points, bands at 5 k-points): 37 s on 16 vCPUs (AMD EPYC).", "Together these used 35 vCPU-minutes."]}}